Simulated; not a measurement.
{"formula": "BaPdTe", "space_group": "I4_1md", "property": "doping limits", "method": {"name": "r²SCAN+rVV10 supercells of the charged native defects, at one k-point, corrected for their size, and set against HSE06's band edges", "program": "VASP 6.6.1, with our DFT code for the band edges and the permittivity, and pydefect 0.10.1 for the correction", "known_error": "Where two crystals' limits differed by 0.75 eV or more, the one with the lower value had reached the higher measured carrier density in 26 of 26 p-type pairs, mostly against three oxides, and 36 of 47 n-type ones, and in wide gaps the limits can be too hopeful by 0.7 eV or more."}, "notes": ["A limit is the Fermi level at which the first of these native defects costs nothing, and says nothing of whether a dopant dissolves or is shallow.", "The remaining notes are on the crystal's structure and ground state.", "Without spin–orbit coupling, a narrow gap in r²SCAN+rVV10 of a compound of Sb, Te, Hg or Tl can be too wide as well as too narrow."], "values": {"host_band_gap_eV": 1.07, "p_type_limit_above_valence_band_eV": -0.73, "n_type_limit_below_conduction_band_eV": -0.42, "growth_for_these_limits": "the best for each doping"}, "structure": {"cell": {"a": 4.625, "c": 16.292}, "sites": [["Ba", "4a", 0, 0, 0], ["Pd", "4a", 0, 0, 0.4178], ["Te", "4a", 0, 0, 0.584]], "relaxed_in": "r²SCAN+rVV10", "starting_structure": "a calculated one from the Alexandria database"}, "ground_state": {"method": "r²SCAN+rVV10", "program": "our DFT code", "energy_above_hull_meV_per_atom": 60, "magnetic_order": "none"}, "notes_on_the_results": {"notes": ["The limits are from vacancies of Ba, Pd and Te; interstitial Ba, Pd and Te; the antisites Ba on Pd, Ba on Te, Pd on Ba, Pd on Te, Te on Ba and Te on Pd. Net charges are in brackets, with any spin. The elements' usual charges are no guide here, so each is taken with its electrons paired at growing charges of both signs, up to one that is too great for it, and beyond 4 only as far as its ions' full charges lead. One that involves only Ba keeps its usual charge, though. Unpaired electrons are tried where one of those states has a level for them. A listed state needn't be the defect's stable one anywhere in the gap, and at a high charge may include carriers that the host traps beside it. A defect that rebuilds its bonds in a way that wasn't calculated may cost less, which would make a limit too hopeful. The supercell has 54 atoms, and its images lie 12.8 Å apart. There, at one mean-value k-point, away from Γ, VASP relaxed 106 defect structures with PBEsol, and then, with r²SCAN+rVV10, each defect's best at each charge that it held. A relaxation stops, often at its first step in the second functional, once it is predicted to gain under 4 meV more in the first or 8 meV in the second, and that gain is counted. One that runs out of steps may have up to 50 meV left. The size correction (after Kumagai and Oba) uses a static permittivity of 16.5 to 17.1 by axis.", "Aligned by the mean electrostatic potential, HSE06's valence-band top lies 0.31 eV below r²SCAN+rVV10's, and its conduction-band bottom 0.18 eV above r²SCAN+rVV10's, whose gap is 0.59 eV with the supercell's settings. These values leave out spin–orbit coupling, which hardly changes the ground state's gap. The chemical potentials are bounded by the crystal's competing phases, calculated in our DFT code with r²SCAN+rVV10 at 0 K. Any lower form of its own formula is ignored. These energies put the crystal 60 meV per atom above its competing phases of other formulas, so it is taken as level with them, which narrows the chemical potentials' range or fixes them. No growth is in equilibrium with so unstable a crystal. Its own atoms' chemical potentials are on average 0.06 eV higher than those that are used, and one element's may be many times that, which could shift a limit either way.", "p-type limit: −0.73 eV, counted from the valence-band top into the gap, and so inside the band. Only with the Fermi level there would interstitial Pd (2+) cost nothing. This is with chemical potentials, counted from the elements at 0 K, of −2.92 eV for Ba, 0.00 eV for Pd and −1.31 eV for Te, in equilibrium with elemental Pd, solid BaTe from the Materials Project and solid Pd₅Te (structure by analogy).", "In that growth, with the Fermi level at the valence-band top, the formation energies, in the order in which the donors would pin it, are 1.47 eV for interstitial Pd (2+), 1.02 eV for interstitial Pd (+, spin 1/2), 6.37 eV for Ba on Te (4+), 3.35 eV for the Te vacancy (2+), 3.37 eV for Ba on Pd (2+), 3.80 eV for interstitial Te (2+), 5.82 eV for Ba on Te (3+, spin 1/2), 4.42 eV for interstitial Ba (2+), 5.62 eV for Ba on Te (2+), 3.10 eV for the Te vacancy (+, spin 1/2), 3.36 eV for interstitial Te (+, spin 1/2) and 6.11 eV for Ba on Te (+, spin 1/2). Where a defect costs more at a greater charge, by these energies it never takes that charge with the Fermi level in the gap. Interstitial Pd (2+) has 2 Te at 2.58 Å, 2 Pd at 2.79 Å and 2 Ba at 2.84 Å.", "n-type limit: −0.42 eV, counted from the conduction-band bottom into the gap, and so inside the band. Only with the Fermi level there would the Ba vacancy (2−) cost nothing. This is with chemical potentials, counted from the elements at 0 K, of −2.09 eV for Ba, 0.00 eV for Pd and −2.14 eV for Te, in equilibrium with elemental Pd, solid BaTe from the Materials Project and solid BaPd₅ from the Materials Project.", "In that growth, with the Fermi level at the conduction-band bottom, the formation energies, in the order in which the acceptors would pin it, are 0.84 eV for the Ba vacancy (2−), 1.37 eV for Pd on Ba (2−), 1.45 eV for Pd on Te (2−), 4.11 eV for Te on Ba (4−), 1.08 eV for Pd on Te (−, spin 1/2), 3.43 eV for Te on Ba (3−, spin 1/2), 2.37 eV for interstitial Pd (2−), 2.44 eV for Te on Pd (2−), 2.92 eV for Te on Ba (2−, spin 1), 3.51 eV for interstitial Te (2−), 2.01 eV for interstitial Pd (−, spin 1/2), 2.05 eV for Pd on Ba (−, spin 1/2), 2.60 eV for Te on Pd (−, spin 1/2), 6.04 eV for Ba on Te (2−), 3.07 eV for Te on Ba (−, spin 1/2), 3.63 eV for interstitial Te (−, spin 1/2) and 5.73 eV for Ba on Te (−, spin 1/2). Where a defect costs more at a greater charge, by these energies it never takes that charge with the Fermi level in the gap. Around the Ba vacancy (2−), its 6 nearest Pd (at first 3.53 to 3.58 Å away) move about 0.1 Å outwards, and its 6 nearest Te (at first 3.55 Å away) move by under 0.05 Å on average.", "The Pd vacancy (2+), the Pd vacancy (+), the Te vacancy (4+), the Te vacancy (3+), interstitial Pd (4+), interstitial Pd (3+), interstitial Te (4+), interstitial Te (3+), Ba on Pd (4+), Ba on Pd (3+), Pd on Ba (2+), Pd on Ba (+), Pd on Te (2+), Pd on Te (+), Te on Ba (2+), Te on Ba (+), Te on Pd (2+) and Te on Pd (+) are left out, since each doesn't hold that charge here, and takes electrons from the valence band or from distant atoms. The Pd vacancy (2−), the Pd vacancy (−), the Te vacancy (2−), the Te vacancy (−), interstitial Pd (4−), interstitial Pd (3−), interstitial Te (4−), interstitial Te (3−), Ba on Pd (2−), Ba on Pd (−), Ba on Te (4−), Ba on Te (3−), Pd on Ba (4−), Pd on Ba (3−), Pd on Te (4−), Pd on Te (3−), Te on Pd (4−) and Te on Pd (3−) are left out, since each doesn't hold that charge here, and gives electrons to the conduction band or to distant atoms. Whether a defect holds a charge was tested only in PBEsol or r²SCAN, so a state that is left out might be held with the Fermi level between r²SCAN's band edge and HSE06's. Both limits lie beyond r²SCAN's own band edges, so such a state could pin the Fermi level sooner. A hole or an electron in a wide orbital that is made of a band's own states is taken to move with that band's edge from r²SCAN to HSE06. The formation energies above include that change, which is 0.62 eV for the Te vacancy (2+), 0.31 eV for the Te vacancy (+, spin 1/2), 0.62 eV for interstitial Pd (2+), 0.62 eV for interstitial Te (2+), 0.62 eV for Ba on Te (4+), 0.31 eV for Ba on Te (3+, spin 1/2), 0.35 eV for interstitial Pd (2−), 0.18 eV for interstitial Pd (−, spin 1/2), 0.71 eV for Ba on Te (2−), 0.53 eV for Ba on Te (−, spin 1/2), 0.31 eV for Pd on Ba (−, spin 1/2), 0.35 eV for Pd on Te (2−), 0.18 eV for Pd on Te (−, spin 1/2), 0.71 eV for Te on Ba (4−) and 0.35 eV for Te on Ba (3−, spin 1/2). Far inside a band, a charge state that wasn't calculated can form first. So may one that the defect doesn't hold at the band's edge. Such a limit can therefore be too hopeful, by up to about 1 eV.", "The remaining notes are on the crystal's structure and ground state.", "Another structure of this formula, one from Alexandria in space group P6_3/mmc, lies 11 meV per atom below the crystal."]}, "run_times": {"this_property": ["Our DFT code, r²SCAN single point, 2 runs (6 atoms): 8 s (75 k-points) and 12 s (243 k-points) on 4 vCPUs (AMD EPYC).", "Our DFT code, r²SCAN single point with band energies, 3 runs (6 atoms, 147 k-points): from 10 s (bands at 9 k-points) to 23 s (bands at 87 k-points) on 4 vCPUs, summing to 43 s.", "Our DFT code, HSE06 single point with band energies (6 atoms, 147 k-points, bands at 5 k-points): 2.5 min on 16 vCPUs (AMD EPYC).", "Our DFT code, HSE06 single point (6 atoms, 147 k-points): 64 s on 16 vCPUs (Intel Xeon).", "Our DFT code, r²SCAN DFPT Γ-point phonons, permittivity and Born charges with their ground state (6 atoms, 243 k-points, further k-points of its own for the field's response): 82 s on 16 vCPUs (AMD EPYC).", "pydefect, finite-size charge corrections, 138 runs: 1 to 3 s each on 4 vCPUs, summing to 5.2 min.", "Its runs, timed or not, include those on the perfect crystal, and any on an element, but not those behind its hull of competing phases."]}}